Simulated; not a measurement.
{"fragment": "SiH3N(CH3)2", "formula": "SiC2H9N", "covered_by": "Cl*, 10 in the cell, or 6.3 a nm²", "face": "PtSi(011)", "about": "Part of a network of reactions for the thermal atomic layer deposition of PtSi on itself. The slab was cut from the crystal at rev-vdW-DF2's lattice (a = 5.657, b = 3.626, c = 5.967 Å), and is 8.2 Å thick, with its lowest 50% of atoms held and Si outermost. In rev-vdW-DF2 it had the lowest surface energy of 37 endings of 9 low-index faces that aren't polar, each in its smallest cell, at chemical potentials midway between those of the film's equilibria with its two neighbouring solids. In rev-vdW-DF2's tests of this slab with Cl, CO and an adatom, a finer k-mesh than the energies' moved an energy of adsorption by up to 0.02 eV (1.4%), and more held layers by 0.11 eV (9.7%), where the percentages are of those energies' mean size.", "method": "Plane-wave PAW DFT in our DFT code. rev-vdW-DF2 made the structures and vibrations, from starts that learned potentials proposed, and r²SCAN+rVV10, optB88-vdW and RPBE are single points on those structures. optB88-vdW is close kin to rev-vdW-DF2, so their agreement shows little. RPBE has no dispersion, so it binds large fragments too weakly, to the slab and to each other. A star marks what is adsorbed. Energies are electronic, with no zero-point energy unless they say so. PET-MAD ran with D3 dispersion. The slab is Pt48Si48, with its lowest 48 atoms held, in a cell of 1.58 nm² by 27.5 Å, with a dipole correction. Its k-mesh is 2×2 shifted for structures and 2×2 shifted for energies, which are extrapolated from a Gaussian smearing of 0.2 eV. Each energy had a search for lower electronic states. rev-vdW-DF2's also tested for a magnet, and the other methods have spin only where it found one. In a bond or a structure the slab's atoms are marked (s) and the layer's (l), and z is from the slab's highest atom under the layer alone. Atoms count as bonded within 1.22 times the sum of their covalent radii plus 0.1 Å, and hollows of different stacking aren't told apart. Wavenumbers are with the slab held still, so by the reduced mass the stretch of a bond to one of its atoms is too low, by up to about half where that atom is much the lighter. The layer is held still too, so the stretch of a heavy atom's bond to one of its light atoms can be several times too low. The layer's copies are spectators, and whatever the equation names is added to them. Every structure has that same count, which stay whole on the slab but are arranged anew, and its energy is taken against the layer alone, as its own search arranged it, which needn't be the lowest way. What is added can squeeze the spectators into the rest of a small cell, which can cost more than on a wide face at this coverage. Only a metal atom that is added, bare or in a complex, may bond to spectators, and not if one of its ligands is their like. Any other bond to one counts as another species, and so as another step. Whether such a layer would form, or last at a process's temperature, isn't tested here.", "the_layer_alone_in_rev-vdW-DF2": {"copies_by_their_bonds": {"Cl to 1 Si": 8, "Cl to 1 Pt and 1 Si": 2}}, "known_errors": ["Against 9 binding energies of H, O and small molecules on Ru, Rh and Ir, derived from measurements, the mean absolute error was 0.33 eV (29% of the mean size) in rev-vdW-DF2, 0.49 (43%) in r²SCAN+rVV10, 0.33 (29%) in optB88-vdW and 0.29 (25%) in RPBE. In rev-vdW-DF2, all of them were too strong. RPBE's error is mostly that of NH₃ and two alkanes, which it binds too weakly or not at all. In rev-vdW-DF2, 7 differences between them of over 0.2 eV (0.61 on average) were 25% off, and 100% had the right sign. So rev-vdW-DF2 missed our pass mark (0.2 eV and 25%, with differences under 50% off and 85% right in sign). Trends between faces are barely tested. No measured case had a halogen, a precursor or a large ligand, or was on Mo or a compound.", "That check is of clean faces. Among spectators only two values were checked, water's binding among O on Ru and CO's barrier to burning among O on Rh (with 0.44 of a layer, against the measured 0.5), and the mean absolute error was 0.18 eV (20% of the mean size) in rev-vdW-DF2, 0.33 (37%) in r²SCAN+rVV10, 0.18 (21%) in optB88-vdW and 0.27 (30%) in RPBE. These are too few for a pass.", "A lower arrangement may exist. A fragment that is no step's reactant has seldom had such a start.", "Of 161 random states and tops on covered faces, a search twice as long from another seed found one lower by over 0.1 eV for 29 (18%), by 1.12 eV at most, and only a higher one for 25. It found one for 1 of the 2 that had none.", "In 14 random cases with no spin in the narrower cells, VASP's r²SCAN+rVV10 gave the saddles' heights over their two ends within 0.008 eV of this program's on average (1.0% of their mean size), and 0.04 eV at worst."], "search": "The learned potential PET-MAD relaxed 112 starts, and then 64 changes to the lowest. The starts brought the free molecule down onto the layer or into a hole in it, or took its poses from the clean face, so a lower form may lie behind a barrier. Some were set aside, as it bonded to a spectator (1 start); a spectator rose out of contact with the slab (1 start). Another learned potential relaxed the lowest again. DFT relaxed 5 of the proposed structures.", "reaction": "SiH3N(CH3)2(g) → SiH3N(CH3)2*", "its_energy_eV": {"covered": {"rev-vdW-DF2": -0.35, "r²SCAN+rVV10": -0.37, "optB88-vdW": -0.49, "RPBE": 0.3, "range": "0.79 eV, 209% of their mean size (0.14 eV without RPBE)", "signs": "differ, but only by RPBE's"}, "clean": {"rev-vdW-DF2": -1.39, "r²SCAN+rVV10": -1.63, "optB88-vdW": -1.43, "RPBE": -0.31}}, "rise_from_the_clean_face_eV": {"rev-vdW-DF2": 1.03, "r²SCAN+rVV10": 1.25, "optB88-vdW": 0.94, "RPBE": 0.61, "range": "0.64 eV, 67% of their mean size (0.31 eV without RPBE)", "signs": "agree"}, "in_rev-vdW-DF2": {"bonded": "it lies clear of the slab", "bonded_on_the_clean_face": "N to 1 Si", "bonds_to_the_slab_Å": "none, and the nearest contact is 3.27 Å", "own_bonds_Å": {"C1–N5": 1.45, "N5–C6": 1.45, "N5–Si10": 1.73, "Si10–H11": 1.49, "Si10–H12": 1.49, "Si10–H13": 1.5}, "bader_charge_e": 0.11, "bader_charges_e": {"C1": 0.36, "N5": -1.42, "C6": 0.36, "Si10": 2.76}, "work_function_eV": {"the_layer_alone": 5.53, "with_it": 5.18}, "wavenumbers_cm-1": "31 49 54 57 89 111 156 170 213 258 287 359 639 697 717 880 903 933 993 1054 1078 1119 1180 1262 1399 1420 1422 1430 1445 1468 2060 2151 2168 2869 2876 2913 2920 3013 3016", "to_the_nearest_spectators_Å": ["Si10–Cl(l) 3.35", "Si10–Cl(l) 3.74", "H12–Cl(l) 3.83"], "structure_Å": "C1 0.00 0.00 4.69; H2 1.01 0.38 4.47; H3 -0.73 0.62 4.13; H4 -0.20 0.15 5.76; N5 -0.10 -1.41 4.35; C6 -1.35 -2.03 4.74; H7 -1.50 -1.92 5.83; H8 -2.22 -1.57 4.23; H9 -1.34 -3.10 4.49; Si10 1.06 -2.19 3.32; H11 2.40 -1.64 3.67; H12 0.95 -3.65 3.59; H13 0.86 -1.98 1.84; Cl(l) 3.48 -3.81 1.66; Cl(l) -1.83 -0.60 1.55; Cl(l) 1.34 -6.46 1.02"}, "notes": ["SiH3N(CH3)2* is bound differently on the clean face (N to 1 Si), so the two faces' values are of unlike states."], "run_times": ["a search for a fragment's layers with the learned potential PET-MAD (120 atoms): 2,849 s on 16 vCPUs (AMD EPYC).", "anneals by molecular dynamics, and relaxations with a learned potential, and not DFT (106 atoms): 111 s on one shared H100.", "relaxations with a learned potential, and not DFT, 2 runs (106 to 119 atoms): 1 s each on one shared H100.", "rev-vdW-DF2 relaxation of a slab in our DFT code, 9 runs (106 to 119 atoms): 118 to 402 s each on 16 vCPUs (AMD EPYC).", "rev-vdW-DF2 single point on a slab in our DFT code, with a search for lower electronic states, 4 runs (106 to 119 atoms): 56 to 606 s each on 16 vCPUs (AMD EPYC, Intel Xeon).", "a search for a fragment's poses with the learned potential PET-MAD (109 atoms): 1,189 s on 16 vCPUs (Intel Xeon).", "a search for a fragment's poses among spectators with the learned potential PET-MAD (119 atoms): 731 s on 16 vCPUs (AMD EPYC).", "r²SCAN+rVV10 single point on a slab in our DFT code, with a search for lower electronic states, 2 runs (106 to 119 atoms): 247 to 271 s each on 16 vCPUs (AMD EPYC).", "optB88-vdW single point on a slab in our DFT code, with a search for lower electronic states, 2 runs (106 to 119 atoms): 74 to 131 s each on 16 vCPUs (AMD EPYC, Intel Xeon).", "RPBE single point on a slab in our DFT code, with a search for lower electronic states, 2 runs (106 to 119 atoms): 40 to 144 s each on 16 vCPUs (AMD EPYC, Intel Xeon).", "rev-vdW-DF2 force constants of an adsorbate by finite differences in our DFT code, 3 runs (119 atoms): 568 to 1,599 s each on 16 vCPUs (AMD EPYC, Intel Xeon)."]}